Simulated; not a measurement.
{"formula": "Mg3MnTe4", "space_group": "Pmn2_1", "property": "phonon spectrum", "method": {"name": "harmonic phonons by finite displacements in r²SCAN+rVV10", "program": "The DFT code for the forces and phonopy 4.13 for the interpolation, with our own scripts for the force constants and sums", "known_error": "In our tests of r²SCAN on magnetic insulators, mostly with a U, the highest optical frequency at Γ, without any longitudinal shift, was typically 1% from the measured one and at worst 35% (17 crystals), and the entropy, which lacks the spins' part, up to 22% too low (4)."}, "notes": ["The force constants are from frozen waves at 8 distinct wavevectors, on a superlattice that is at least 14 Å across.", "Its magnetic state has less symmetry than its space group, as has any distortion that comes with it, which can split modes, and where it makes two kinds of one named point, the softer is listed.", "The LO–TO splitting is from Born charges and ε∞ found by perturbation theory with PBEsol+U, on the crystal as relaxed in PBEsol+U, with a U of 3.9 eV on Mn, so the longitudinal modes and the highest frequency are less sure than the rest.", "The optical frequencies at Γ are without the shift of the longitudinal modes.", "The sums over the modes are given whether or not the crystal survives to each temperature, and leave out anharmonicity, thermal expansion and the spins' part.", "An instability between the calculated wavevectors could be missed, as could a weak one to a uniform strain.", "The Debye temperature is that of a Debye spectrum with the same mean frequency, and can lie far from the usual one, which rests on the sound waves.", "The dispersion's lines are in the reciprocal axes of the conventional cell, and run from Γ up to the wave that doubles the primitive cell. A point with * is interpolated, which is least sure for the lowest branches, and can make a real mode imaginary. At ζ = 0 the longitudinal modes have their shift for that direction. The moments make some equivalent directions unlike. Each line is only one of those, and its indices don't say which.", "Wavevectors q are in the reciprocal axes of the conventional cell.", "The values leave out spin–orbit coupling.", "The remaining notes are on the crystal's structure and ground state.", "Without a U, the gap in r²SCAN+rVV10 of a compound with moments on an open d shell can be several times too narrow.", "With spin–orbit coupling a gap in r²SCAN+rVV10 is usually too narrow, so it needn't be nearer the real one than the gap without.", "r²SCAN+rVV10 can choose the wrong magnetic order, or give one to a crystal that really has none."], "caution": "The crystal's structure or ground state is in some doubt; see the notes after the results.", "values": {"has_imaginary_modes": false, "highest_frequency_cm-1": 283, "optical_frequencies_at_gamma_cm-1": [37, 38, 39, 53, 54, 56, 57, 58, 59, 69, 70, 70, 72, 73, 99, 100, 107, 114, 116, 119, 121, 184, 185, 186, 186, 187, 188, 235, 235, 235, 235, 236, 236, 238, 240, 240, 242, 244, 248, 252, 255, 257, 258, 261, 269], "highest_longitudinal_frequency_at_gamma_cm-1": 282, "frequencies_at_zone_boundary_cm-1": {"q = (0, 1/2, 0)": [29, 30, 34, 34, 37, 37, 49, 49, 52, 53, 57, 59, 69, 71, 71, 72, 74, 76, 106, 107, 114, 116, 119, 121, 184, 185, 186, 186, 187, 192, 233, 234, 234, 235, 237, 237, 238, 239, 239, 240, 250, 252, 256, 258, 259, 259, 277, 283], "q = (1/2, 0, 0)": [30, 30, 32, 32, 49, 49, 60, 60, 62, 62, 64, 64, 67, 67, 68, 68, 74, 74, 107, 107, 113, 113, 116, 116, 184, 184, 186, 186, 190, 190, 234, 234, 235, 235, 236, 236, 240, 240, 242, 242, 250, 250, 252, 252, 254, 254, 277, 277], "q = (0, 0, 1/2)": [30, 30, 30, 30, 45, 45, 46, 46, 48, 48, 48, 48, 66, 66, 67, 67, 82, 82, 113, 113, 115, 115, 120, 120, 185, 185, 187, 187, 189, 189, 233, 233, 234, 234, 237, 237, 240, 240, 240, 240, 256, 256, 261, 261, 267, 267, 279, 279], "q = (0, 1/2, 1/2)": [42, 42, 44, 44, 47, 47, 48, 48, 48, 48, 49, 49, 52, 52, 54, 54, 95, 95, 98, 98, 119, 119, 121, 121, 185, 185, 187, 187, 188, 188, 234, 234, 235, 235, 236, 236, 236, 236, 238, 238, 260, 260, 267, 267, 268, 268, 281, 281], "q = (1/2, 1/2, 0)": [42, 42, 44, 44, 44, 44, 45, 45, 57, 57, 59, 59, 74, 74, 74, 74, 86, 86, 89, 89, 114, 114, 117, 117, 184, 184, 186, 186, 190, 190, 233, 233, 235, 235, 236, 236, 238, 238, 241, 241, 249, 249, 254, 254, 259, 259, 277, 277], "q = (1/2, 0, 1/2)": [44, 44, 44, 44, 45, 45, 45, 45, 50, 50, 52, 52, 70, 70, 71, 71, 90, 90, 93, 93, 116, 116, 119, 119, 185, 185, 187, 187, 189, 189, 233, 233, 236, 236, 237, 237, 239, 239, 239, 239, 258, 258, 259, 259, 261, 261, 278, 278], "q = (1/2, 1/2, 1/2)": [48, 48, 48, 48, 50, 50, 50, 50, 52, 52, 54, 54, 56, 56, 56, 56, 104, 104, 105, 105, 106, 106, 110, 110, 186, 186, 187, 187, 188, 188, 233, 233, 234, 234, 236, 236, 238, 238, 238, 238, 261, 261, 262, 262, 265, 265, 278, 278]}, "dispersion_cm-1": {"(ζ, 0, 0)": {"ζ = 0": [0, 0, 0, 37, 38, 39, 53, 54, 56, 57, 58, 59, 69, 70, 70, 72, 73, 99, 100, 107, 114, 116, 119, 121, 185, 186, 186, 187, 188, 188, 235, 235, 235, 235, 236, 236, 240, 240, 240, 242, 247, 252, 255, 257, 258, 261, 269, 279], "ζ = 1/4*": [15, 16, 33, 42, 43, 47, 48, 50, 59, 60, 60, 63, 64, 67, 71, 73, 75, 85, 105, 109, 111, 115, 118, 119, 184, 185, 186, 187, 189, 189, 234, 234, 235, 235, 236, 237, 240, 240, 241, 242, 248, 251, 252, 255, 256, 259, 271, 279], "ζ = 1/2": [30, 30, 32, 32, 49, 49, 60, 60, 62, 62, 64, 64, 67, 67, 68, 68, 74, 74, 107, 107, 113, 113, 116, 116, 184, 184, 186, 186, 190, 190, 234, 234, 235, 235, 236, 236, 240, 240, 242, 242, 250, 250, 252, 252, 254, 254, 277, 277]}, "(0, ζ, 0)": {"ζ = 0": [0, 0, 0, 37, 38, 39, 53, 54, 56, 57, 58, 59, 69, 70, 70, 72, 73, 99, 100, 107, 114, 116, 119, 121, 184, 185, 186, 186, 187, 193, 235, 235, 235, 235, 236, 236, 238, 240, 242, 244, 248, 252, 252, 255, 258, 259, 268, 282], "ζ = 1/4*": [17, 17, 36, 39, 42, 47, 48, 49, 52, 53, 55, 57, 60, 61, 71, 73, 75, 96, 103, 104, 116, 117, 118, 120, 184, 185, 186, 186, 187, 192, 234, 235, 235, 235, 236, 236, 238, 239, 240, 242, 251, 252, 255, 256, 257, 258, 273, 283], "ζ = 1/2": [29, 30, 34, 34, 37, 37, 49, 49, 52, 53, 57, 59, 69, 71, 71, 72, 74, 76, 106, 107, 114, 116, 119, 121, 184, 185, 186, 186, 187, 192, 233, 234, 234, 235, 237, 237, 238, 239, 239, 240, 250, 252, 256, 258, 259, 259, 277, 283]}, "(0, 0, ζ)": {"ζ = 0": [0, 0, 0, 37, 38, 39, 53, 54, 56, 57, 58, 59, 69, 70, 70, 72, 73, 99, 100, 107, 114, 116, 119, 121, 184, 186, 186, 187, 188, 189, 235, 235, 235, 235, 236, 238, 240, 240, 241, 244, 248, 250, 255, 256, 257, 261, 269, 278], "ζ = 1/4*": [17, 17, 36, 36, 42, 44, 46, 48, 51, 52, 58, 61, 61, 63, 64, 68, 70, 106, 106, 109, 114, 115, 116, 122, 185, 186, 186, 188, 188, 189, 234, 234, 234, 235, 237, 238, 239, 240, 241, 242, 253, 254, 258, 259, 262, 263, 273, 279], "ζ = 1/2": [30, 30, 30, 30, 45, 45, 46, 46, 48, 48, 48, 48, 66, 66, 67, 67, 82, 82, 113, 113, 115, 115, 120, 120, 185, 185, 187, 187, 189, 189, 233, 233, 234, 234, 237, 237, 240, 240, 240, 240, 256, 256, 261, 261, 267, 267, 279, 279]}}, "density_of_states": {"bin_width_cm-1": 20, "percent_of_modes": [0, 5, 20, 9, 3, 11, 1, 0, 0, 12, 0, 18, 11, 8, 0]}, "mean_frequency_cm-1": 151, "mean_frequency_by_element_cm-1": {"Mg": 226, "Mn": 153, "Te": 94}, "debye_temperature_of_the_mean_frequency_K": 290, "widest_gap_cm-1": 62, "branch_groups": [{"branches": 24, "range_cm-1": [0, 122], "kinetic_energy_percent": {"Te": 84}}, {"branches": 6, "range_cm-1": [184, 193], "kinetic_energy_percent": {"Mn": 70, "Te": 28}}, {"branches": 18, "range_cm-1": [232, 283], "kinetic_energy_percent": {"Mg": 87, "Te": 12}}], "zero_point_energy_meV_per_atom": 28.1, "vibrational_free_energy_meV_per_atom": {"50 K": 27, "100 K": 21, "200 K": -4, "298 K": -39, "600 K": -191, "1000 K": -452}, "vibrational_entropy_J_per_K_mol_atoms": {"50 K": 7.2, "100 K": 16.3, "200 K": 30.0, "298 K": 39.1, "600 K": 56.0, "1000 K": 68.7}, "isochoric_heat_capacity_J_per_K_mol_atoms": {"50 K": 9.8, "100 K": 16.7, "200 K": 22.1, "298 K": 23.6, "600 K": 24.6, "1000 K": 24.8}, "isochoric_specific_heat_at_298_K_J_per_g_K": 0.295, "mean_on_site_force_constant_N_per_m": {"Mg": 79, "Mn": 88, "Te": 95}, "rms_displacement_along_one_axis_at_298_K_Å": {"Mg": 0.145, "Mn": 0.141, "Te": 0.132}, "rms_displacement_along_one_axis_at_0_K_Å": {"Mg": 0.064, "Mn": 0.054, "Te": 0.045}, "rms_displacement_by_axis_at_298_K_Å": {"Mg": {"a": 0.143, "b": 0.144, "c": 0.147}, "Mn": {"a": 0.141, "b": 0.14, "c": 0.143}, "Te": {"a": 0.132, "b": 0.132, "c": 0.133}}}, "structure": {"cell": {"a": 9.067, "b": 7.847, "c": 7.399}, "sites": [["Mg", "2a", 0, 0.1649, 0], ["Mg", "4b", 0.2496, 0.3327, 0.4995], ["Mn", "2a", 0, 0.8326, 0.4994], ["Te", "2a", 0, 0.161, 0.6224], ["Te", "2a", 0, 0.8318, 0.1298], ["Te", "4b", 0.2468, 0.6688, 0.622]], "relaxed_in": "r²SCAN+rVV10", "starting_structure": "a calculated one from the Alexandria database"}, "ground_state": {"method": "r²SCAN+rVV10", "program": "dft", "energy_above_hull_meV_per_atom": 14, "magnetic_order": "antiferromagnetic"}, "notes_on_the_results": {"notes": ["The zone's boundary is listed only where a wave doubles the cell. The softest mode there has 78% of its kinetic energy on Te and 12% on Mn, and moves the atoms mostly along a.", "The forces are those of its calculated antiferromagnetic order at 0 K.", "The remaining notes are on the crystal's structure and ground state.", "The ground state's band edges weren't searched for again with spin–orbit coupling, so its gap with that may be too wide."]}, "run_times": {"this_property": ["r²SCAN+rVV10 single point, 222 runs (spin-polarised): from 15 s (32 atoms, 16 k-points) to 2.5 min (64 atoms, 2×2×2 k-mesh) on 16 vCPUs, summing to 2.8 h.", "PBEsol+U single point, 2 runs (32 atoms, spin-polarised): 15 s (12 k-points) and 31 s (45 k-points) on 16 vCPUs (Intel Xeon).", "PBEsol+U relaxation (32 atoms, 12 k-points, spin-polarised, 4 steps): 50 s on 16 vCPUs (Intel Xeon).", "PBEsol+U single point with band energies, 2 runs (32 atoms, 45 k-points, spin-polarised): 48 s (bands at 5 k-points) and 2.3 min (bands at 56 k-points) on 16 vCPUs (Intel Xeon).", "PBEsol+U DFPT permittivity and Born charges with their ground state (32 atoms, 16 k-points, further k-points of its own for the field's response, spin-polarised): 4.1 min on 16 vCPUs (Intel Xeon).", "phonopy, phonon spectrum and thermal properties from given force constants (16 atoms): 3 s on 4 vCPUs (AMD EPYC).", "phonopy, phonon density of states from given force constants (16 atoms): 2 s on 4 vCPUs (AMD EPYC).", "phonopy, phonon dispersion from given force constants (16 atoms): 2 s on 4 vCPUs (AMD EPYC).", "Together these used 47 vCPU-hours."]}}